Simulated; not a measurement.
{"formula": "CsHoMnCl6", "space_group": "P312", "property": "magnetic ground state among collinear orders", "method": {"name": "r²SCAN+U+rVV10 (U = 1.7 eV on Mn)", "program": "our DFT code", "known_error": "On oxides and halides with a U in our tests, it told rightly whether a magnet has a net moment or is an antiferromagnet in 158 of 184, missed measured ordered moments by 0.3 μB on average, and gave an order to 10 of 11 that really have none. Its competing phases and elements may have used any of our builds. Put on one zero, their energies agreed within 0.13 meV per atom in nine of ten, but about one magnetic run in fifty ended in another state."}, "notes": ["The moments are spins alone, and a site's is that within a sphere whose radius is about 0.4 of its atom's shortest bond.", "Ho is calculated as trivalent, with its 4f electrons held in the core, so their moment and levels are left out. Its PAW file is pslibrary's, regenerated with an added f projector that was set by agreement with VASP.", "In our tests on five chlorides and bromides, the gap in r²SCAN with a U was up to 1.5 eV too narrow."], "caution": "Some of these results are doubtful; see the notes after them.", "structure": {"cell": {"a": 6.705, "c": 7.647}, "sites": [["Cs", "1a", 0, 0, 0], ["Ho", "1d", "1/3", "2/3", 0.5], ["Mn", "1f", "2/3", "1/3", 0.5], ["Cl", "6l", 0.3783, 0.0084, 0.3053]], "relaxed_in": "r²SCAN+U+rVV10 (U = 1.7 eV on Mn)", "starting_structure": "a calculated one from the Alexandria database"}, "values": {"magnetic_order_without_4f_moments": "ferromagnetic", "kind_of_order_is_decided_in_this_method": false, "net_moment_without_4f_moments_μB_per_formula_unit": 5.0, "magnetisation_without_4f_moments_T": 0.2, "site_moments_without_4f_moments_μB": {"Mn": 4.5}, "list_of_orders": [{"order": "spins opposed in 2/3 of the Mn–Mn pairs at 6.71 Å and all at 7.65 Å", "energy_meV_per_magnetic_atom": -0.1}, {"order": "spins opposed in 2/3 of the Mn–Mn pairs at 6.71 Å and none at 7.65 Å", "energy_meV_per_magnetic_atom": -0.1}, {"order": "spins opposed in none of the Mn–Mn pairs at 6.71 Å and all at 7.65 Å", "energy_meV_per_magnetic_atom": 0.0}, {"order": "parallel spins", "energy_meV_per_magnetic_atom": 0}]}, "ground_state": {"method": "r²SCAN+U+rVV10", "program": "our DFT code", "energy_above_hull_meV_per_atom": 41}, "notes_on_the_results": {"notes": ["By their coarse meshes of k-points, the list's energies can be several meV off.", "The magnetic order is undecided, since the lowest states are too close to rank with confidence. One of them has opposed spins and no net moment, and the values are for another.", "No state is clearly lower than this one, of those found from four collinear starts. The list's distances and energies, per Mn, are from rougher runs with fewer k-points, on the structure relaxed from parallel spins. With the full k-points, and relaxed only where that promised a gain, the best other state lies 0.1 meV per Mn lower. That is so slight that parallel spins are shown by convention. The gap depends on the order: in r²SCAN+U+rVV10 and on the same k-points, another state, with opposed spins and no net moment, has a gap that is 0.07 eV wider."]}}